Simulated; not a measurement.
{"formula": "RhGeTe", "space_group": "Pbca", "property": "Bader charges", "method": {"name": "r²SCAN, with Bader's analysis of the density", "program": "our DFT code", "known_error": "In our tests on over 100 crystals, our DFT code's and VASP's mean charges of an element differed by 0.01 e in the median, and by about 0.3 e at most, in perchlorates, where our DFT code's match a calculation with all the electrons."}, "notes": ["A Bader charge is not an oxidation state: in a salt it's usually smaller, and in an alloy it also counts how the atoms share the space.", "Our own script averages the atoms' charges, and gives any maximum of the density on a bond between two like atoms of a non-metal or metalloid to those atoms.", "The values leave out spin–orbit coupling."], "caution": "The crystal's structure or ground state is in some doubt; see the notes after the results.", "values": {"mean_charges_e": {"Rh": -0.37, "Ge": 0.43, "Te": -0.06}, "mean_basin_volumes_Å3": {"Rh": 17.7, "Ge": 16.5, "Te": 25.4}}, "structure": {"cell": {"a": 6.39, "b": 6.423, "c": 11.611}, "sites": [["Rh", "8c", 0.0035, 0.1126, 0.1105], ["Ge", "8c", 0.1549, 0.7322, 0.5699], ["Te", "8c", 0.1161, 0.5022, 0.8261]], "relaxed_in": "r²SCAN", "starting_structure": "a calculated one from the Materials Project"}, "ground_state": {"method": "r²SCAN", "program": "our DFT code", "energy_above_hull_meV_per_atom": 0, "magnetic_order": "none"}, "notes_on_the_results": {"notes": ["The remaining notes are on the crystal's structure and ground state.", "The ground state's band edges weren't searched for again with spin–orbit coupling, so its gap with that may be too wide.", "In r²SCAN, a gap as narrow as this crystal's is often half the real one, or less."]}, "run_times": {"this_property": ["Our DFT code, r²SCAN single point with Bader charges (24 atoms, 90 k-points): 25 s on 16 vCPUs (AMD EPYC)."]}}